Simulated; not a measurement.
{"formula": "Cs4In2S5", "space_group": "P-1", "property": "electronic permittivity and Born charges", "method": {"name": "HSE06 perturbation theory, with the ions held, on the structure from r²SCAN+rVV10", "program": "dft", "known_error": "In our tests of HSE06 on 19 crystals without moments, the electronic permittivity was typically 2% from the measured one, and at worst 35% too low."}, "notes": ["Those differ slightly, which adds to the error of any difference between the runs, and can by itself fail a check.", "The indices and the reflectance, at normal incidence, hold well below the gap and above the vibrations, and the polarisability is by Clausius and Mossotti's relation. A single permittivity is a mean over directions, and the single index and the reflectance follow from the mean electronic permittivity. The principal indices are listed lowest first, and the birefringence is their spread.", "Tensors have x along a and y in the plane of a and b, and a Born tensor is that of the atom at its site's listed position, with a row for each direction of the field. An element's sites are numbered in the structure's order.", "The structure's stability wasn't tested in HSE06.", "The remaining notes are on the crystal's structure and ground state.", "The gap in r²SCAN+rVV10 is typically 20 to 30% too narrow, by our tests."], "caution": "Some of these results are doubtful; see the notes after them.", "structure": {"cell": {"a": 7.738, "b": 9.718, "c": 11.177, "alpha": 73.41, "beta": 69.43, "gamma": 84.21}, "sites": [["Cs", "2i", 0.0076, 0.2885, 0.4084], ["Cs", "2i", 0.0413, 0.6863, 0.0468], ["Cs", "2i", 0.2649, 0.9734, 0.1618], ["Cs", "2i", 0.3681, 0.3239, 0.5957], ["In", "2i", 0.3827, 0.9106, 0.6675], ["In", "2i", 0.4664, 0.497, 0.1587], ["S", "2i", 0.2278, 0.0172, 0.8455], ["S", "2i", 0.2422, 0.608, 0.3149], ["S", "2i", 0.2904, 0.0099, 0.4629], ["S", "2i", 0.3204, 0.6453, 0.7295], ["S", "2i", 0.3348, 0.3494, 0.0603]], "relaxed_in": "r²SCAN+rVV10", "starting_structure": "a calculated one from the Materials Project"}, "values": {"electronic_permittivity": 3.73, "refractive_index": 1.93, "principal_refractive_indices": [1.868, 1.934, 1.988], "birefringence": 0.12, "reflectance_below_the_gap": 0.101, "electronic_polarisability_Å3_per_formula_unit": 42.9, "electronic_permittivity_tensor": [[3.51, -0.06, -0.01], [-0.06, 3.73, 0], [-0.01, 0, 3.95]], "born_charges_e": [{"site": "Cs1", "mean": 1.32, "tensor": [[1.48, 0.03, -0.17], [0.03, 1.19, 0.02], [-0.15, -0.07, 1.27]]}, {"site": "Cs2", "mean": 1.31, "tensor": [[1.35, -0.07, -0.06], [-0.02, 1.33, -0.04], [-0.1, 0, 1.23]]}, {"site": "Cs3", "mean": 1.35, "tensor": [[1.34, 0.1, 0.2], [0.07, 1.41, -0.06], [0.21, -0.01, 1.32]]}, {"site": "Cs4", "mean": 1.28, "tensor": [[1.1, 0.05, 0.09], [0.07, 1.43, 0], [0.08, -0.02, 1.32]]}, {"site": "In1", "mean": 2.39, "tensor": [[1.5, -0.16, -0.19], [0.22, 2.67, -0.16], [-0.26, -0.3, 3.01]]}, {"site": "In2", "mean": 2.37, "tensor": [[2.06, -0.29, 0.18], [-0.68, 2.03, 0.08], [0.37, 0.28, 3.0]]}, {"site": "S1", "mean": -1.98, "tensor": [[-1.51, 0.15, 0.18], [0.05, -2.14, -0.28], [0.17, -0.36, -2.29]]}, {"site": "S2", "mean": -2.01, "tensor": [[-1.78, 0.18, 0.16], [0.35, -2.1, -0.44], [0.13, -0.39, -2.14]]}, {"site": "S3", "mean": -2.01, "tensor": [[-2.07, 0.04, -0.06], [-0.04, -1.54, 0.25], [-0.03, 0.3, -2.42]]}, {"site": "S4", "mean": -2.07, "tensor": [[-1.76, 0.35, -0.31], [0.28, -2.56, 0.46], [-0.34, 0.58, -1.89]]}, {"site": "S5", "mean": -1.95, "tensor": [[-1.71, -0.39, -0.02], [-0.34, -1.73, 0.17], [-0.06, -0.01, -2.4]]}]}, "ground_state": {"method": "r²SCAN+rVV10", "program": "dft", "energy_above_hull_meV_per_atom": 0, "magnetic_order": "none"}, "notes_on_the_results": {"notes": ["The field's k-mesh was a little too coarse. So HSE06's response is corrected by two thirds of the change that r²SCAN shows from that mesh to a converged one, since HSE06's electronic permittivity changed by about that share in our tests. Uncorrected, the mean electronic permittivity is 3.69."]}, "run_times": {"this_property": ["HSE06 single point (22 atoms, 8 k-points): 48 s on 16 vCPUs (Intel Xeon).", "HSE06 DFPT permittivity and Born charges with their ground state (22 atoms, 8 k-points): 29 min on 32 vCPUs (Intel Xeon).", "r²SCAN DFPT permittivity and Born charges with their ground state (22 atoms, 8 k-points): 2.8 min on 16 vCPUs (Intel Xeon).", "r²SCAN DFPT permittivity and Born charges with their ground state (22 atoms, 24 k-points, further k-points of its own for the field's response): 60 s on 16 vCPUs (AMD EPYC).", "Together these used 17 vCPU-hours."]}}